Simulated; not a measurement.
{"formula": "Na2SrV2O7", "space_group": "R32", "property": "spin–orbit splittings at the band edges", "method": {"name": "r²SCAN with spin–orbit coupling", "program": "dft", "known_error": "In our tests on 11 semiconductors with no atom heavier than tellurium, r²SCAN's split-off energies were typically 5% under the measured ones (in Carrier and Wei, arXiv:cond-mat/0403409), while its gaps are usually too narrow, and its spin splittings have had only one test against measurement (Sakano et al., arXiv:1205.3005)."}, "notes": ["The bands, and so the gap, were made self-consistent with spin–orbit coupling, with no atom moved.", "Coordinates of k are in the reciprocal axes of the conventional cell.", "The remaining notes are on the crystal's structure and ground state.", "In a chromate or an alkali metal's vanadate, the gap in r²SCAN can be too wide, as four were by 15 to 23% in our tests."], "values": {"r²SCAN_gap_without_the_coupling_eV": 3.97, "r²SCAN_gap_with_the_coupling_eV": 3.96, "valence_top_at": "zone-boundary point k = (0.5, 0, 0.5)", "conduction_bottom_at": "near k = (0, 0, 0.25)", "valence_spin_splitting_meV": 0, "valence_spin_splitting_coefficient_α_eV_Å": "under 0.05", "conduction_spin_splitting_meV": 13, "conduction_spin_splitting_coefficient_α_eV_Å": 0.23}, "structure": {"cell": {"a": 5.752, "c": 23.13}, "sites": [["Na", "6c", 0, 0, 0.248], ["Sr", "3a", 0, 0, 0], ["V", "6c", 0, 0, 0.4228], ["O", "3b", 0, 0, 0.5], ["O", "18f", 0.0249, 0.2894, 0.6006]], "relaxed_in": "r²SCAN", "starting_structure": "a calculated one from the Alexandria database"}, "ground_state": {"method": "r²SCAN", "program": "dft", "energy_above_hull_meV_per_atom": 71, "magnetic_order": "none"}, "notes_on_the_results": {"notes": ["Without the coupling, neither edge is a threefold level that lies clear of the other bands, so no split-off energy is given.", "Spins at the valence edge: the band's two branches lie within 1 meV of each other. Near the zone-boundary point k = (0.5, 0, 0.5) they have no splitting that is linear in k, or one with a coefficient under 0.05 eV Å. The fit gives about 0.023, which is too small to be resolved here.", "Spins at the conduction edge: the band's two branches lie 13 meV apart. The edge lies 0.068 Å⁻¹ from Γ, where time reversal makes them meet, and 6.8 meV lower than the band there. Near Γ they part by 2αk, with a linear coefficient α of 0.23 eV Å along [0 0 1] and next to nothing across it. The spins keep mostly to one axis, along [0 0 1]. Their component along it makes up 100% of their squared length, with each direction of k weighted by its splitting squared. Rashba's pattern makes up 0% of the spins' squared length, with the same weights."]}, "run_times": {"this_property": ["r²SCAN+SOC single point with band energies (12 atoms, 49 k-points, with a search for the band edges over many further k-points): 17 s on 16 vCPUs (Intel Xeon)."]}}